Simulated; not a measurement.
{"material": "amorphous Sn₇₄In₁₅Zn₁₁ oxide", "nominal_atomic_percent": {"In": 5.33, "O": 64.48, "Sn": 26.29, "Zn": 3.91}, "how_its_cells_were_made": "The learned potential PET-MAD-S 1.6 cooled 6 melts of about 100 atoms (starting temperature 3400 to 3800 K) at 75 to 250 K/ps, with its pressure corrected to DFT's, to 45% of their starting temperature, and then to 300 K in a few ps. VASP, in r²SCAN+rVV10 without spin, then relaxed each glass's atoms and volume at 0 K. Springs kept the hot anions from pairing. So fast a quench leaves more disorder than a real glass has, and the composition may really crystallise or unmix.", "cell": "Number 2 of 6. One cell's values scatter about the glass's.", "atoms_in_the_cell": {"In": 4, "O": 64, "Sn": 27, "Zn": 4}, "structure": {"method": "A learned potential's quench, last relaxed in r²SCAN+rVV10 by our DFT code.", "cubic_cell_side_angstrom": 10.824, "positions_angstrom": {"In": [[10.1, 1.44, 1.43], [5.72, 7.35, 3.55], [0.16, 3.23, 7.4], [2.13, 10.32, 10.77]], "O": [[2.13, 6.33, 3.55], [4.88, 6.73, 7.67], [1.48, 3.02, 9.01], [5.24, 0.75, 1.65], [0.8, 9.12, 3.43], [10.65, 3.25, 0.5], [3.64, 4.13, 10.71], [1.11, 9.74, 6.14], [4.96, 5.02, 1.96], [8.39, 0.15, 2.14], [8.44, 4.88, 5.09], [5.76, 7.58, 10.71], [2.68, 4.29, 5.24], [1.79, 0.2, 8.82], [6.38, 0.31, 4.6], [6.37, 2.92, 0.13], [1.32, 5.4, 0.77], [3.82, 3.76, 7.82], [3.85, 9.49, 7.0], [9.14, 3.73, 8.15], [9.11, 10.39, 4.96], [10.43, 1.95, 3.39], [2.05, 1.55, 6.34], [6.75, 3.14, 8.33], [9.87, 4.93, 2.84], [2.4, 3.34, 2.4], [10.32, 1.18, 7.32], [9.69, 10.14, 9.43], [8.24, 4.83, 0.25], [1.26, 8.37, 8.81], [0.19, 10.53, 0.92], [0.13, 3.69, 5.27], [6.66, 8.61, 5.11], [6.22, 9.06, 2.41], [3.59, 9.08, 4.4], [7.26, 6.23, 2.81], [7.87, 2.42, 5.53], [3.32, 10.08, 1.75], [2.39, 0.87, 3.86], [4.63, 0.89, 6.24], [4.6, 2.75, 3.6], [10.07, 7.26, 0.8], [8.32, 7.76, 9.32], [7.66, 2.85, 2.6], [7.75, 6.0, 7.55], [9.06, 8.46, 3.25], [10.52, 5.86, 9.6], [4.34, 1.52, 9.32], [5.74, 3.97, 5.97], [2.55, 6.63, 6.67], [7.33, 0.13, 7.45], [6.7, 10.4, 10.66], [4.65, 5.94, 4.62], [10.47, 6.94, 4.86], [3.03, 6.62, 9.77], [6.23, 8.84, 8.19], [4.13, 7.5, 1.85], [1.55, 8.34, 1.01], [0.09, 5.49, 7.11], [3.77, 9.26, 9.96], [9.82, 8.55, 7.07], [5.79, 5.25, 9.79], [8.63, 1.6, 10.69], [2.32, 1.52, 0.65]], "Sn": [[0.19, 10.19, 7.97], [7.04, 1.3, 1.14], [4.1, 5.25, 6.47], [2.87, 1.82, 8.1], [3.27, 8.0, 8.22], [5.04, 3.37, 9.44], [5.79, 2.14, 5.06], [10.41, 8.89, 5.08], [1.14, 7.03, 10.38], [4.44, 6.06, 0.33], [10.41, 8.9, 1.81], [7.6, 9.87, 3.65], [1.82, 3.45, 0.24], [3.49, 1.43, 2.31], [5.1, 9.38, 0.73], [9.17, 3.38, 3.97], [2.59, 8.32, 2.86], [3.55, 4.71, 3.38], [6.5, 6.94, 8.9], [9.63, 6.75, 8.01], [5.85, 9.93, 6.46], [10.07, 5.22, 0.9], [7.63, 4.14, 6.75], [7.8, 9.81, 9.09], [2.86, 10.61, 5.51], [8.12, 3.29, 9.82], [1.14, 5.72, 5.38]], "Zn": [[8.86, 6.4, 3.79], [1.31, 2.39, 4.43], [6.92, 4.56, 1.91], [8.74, 0.86, 6.34]]}}, "density": {"method": "The volume that VASP's r²SCAN+rVV10 gave after the learned potential's quench.", "known_error": "It was 4% from the measured density (root mean square) in 45 oxide glasses and dense films.", "g_per_cm3": 6.48}, "thermal_conductivity": {"method": "Calculated by the harmonic theory of Allen and Feldman, in r²SCAN+rVV10 without spin, by our plane-wave PAW DFT code. That relaxed the cell's atoms again at its volume, to 0.003 eV/Å, and found its force constants by perturbation theory, at 500 eV and Γ. They were interpolated to 4×4×4 wavevectors, with the long-ranged forces of the Born charges. A mode's diffusivity sums its couplings to the others by the heat flux, and we gave that sum's delta function a Gaussian's standard deviation of 1.1 meV, which is four spacings of the lower half of the modes. The modes have Bose–Einstein statistics, and the structure is frozen at every temperature. Anharmonicity, the long free paths of sound waves, any electrons' heat and a film's interfaces are left out.", "known_error": "It usually reads low, and it failed its check on films. For about 55 bulk oxide glasses at room temperature, it gave a median 0.8 of the measured value, and 0.65 to 1.1 for eight in ten. About a quarter of those were measured as diffusivities, which we multiplied by our own heat capacities. For 19 oxide and nitride films the median was 0.8 too, but that range was 0.5 to 1.6, and it predicted the changes between one laboratory's films no better than assuming none. In–Zn and In–Ga–Zn oxides read 0.45 to 0.75, and no oxide of Hf or Zr could be checked. Other temperatures are nearly unchecked, and the cold values can be much lower still, as Si₃N₄'s was at 100 K.", "at_300_k_w_per_m_k": 0.806, "along_x_y_and_z_at_300_k_w_per_m_k": [0.82, 0.766, 0.833], "by_temperature_w_per_m_k": {"100 K": 0.437, "150 K": 0.582, "200 K": 0.684, "250 K": 0.756, "300 K": 0.806, "400 K": 0.868, "500 K": 0.902, "600 K": 0.922}}, "dielectric_response": {"method": "Perturbation theory in r²SCAN+rVV10 by our DFT code, on a shifted 2×2×2 mesh, with the ions' part from the harmonic modes at Γ. One soft mode can dominate that part in a cell.", "known_error": "These weren't themselves checked against measurements. In 356 oxide cells both constants were a median 2% above those of a method in VASP, whose static constant erred by about 25% against measured oxides. That one was 1.6 to 1.8 times too high for five of nine films with much La or Zr, and only 0.4 to 0.6 of the four highest measured constants, those of Nb₂O₅, SrTa₂O₆, LaLuO₃ and a bismuth borate.", "electronic_dielectric_constant": 4.31, "static_dielectric_constant": 14.0, "mean_born_charges_e": {"In": 3.39, "O": -2.07, "Sn": 4.08, "Zn": 2.21}}, "notes_on_the_results": {"remarks": ["1 of the 6 melts showed Bragg peaks at first, and ended amorphous only when cooled again, faster."]}, "run_times": ["r²SCAN+rVV10 relaxation, perturbation theory with a field and Allen–Feldman sums in our DFT code (99 atoms): 611 s on 16 vCPUs (AMD EPYC)."]}